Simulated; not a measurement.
{"formula": "CoV2O6", "space_group": "P2_1/c", "property": "altermagnetism and spin splitting", "method": {"name": "r²SCAN+U (U = 2.3 eV on Co and 1 eV on V)", "program": "dft", "known_error": "Its classing of a given order agreed with a second analysis for all 137 antiferromagnets in our tests, so it is as sure as the calculated order and structure."}, "notes": ["These values belong to the calculated collinear order, which may well not be the real one, and another order would have others.", "The remaining notes are on the crystal's structure and ground state.", "In our tests on oxides, the gap in r²SCAN with a U missed measured ones by 0.5 eV on average, and was about as often too wide as too narrow.", "r²SCAN+U can choose the wrong magnetic order, or give one to a crystal that really has none."], "caution": "The crystal's structure or ground state is in some doubt; see the notes after the results.", "structure": {"cell": {"a": 4.639, "b": 4.624, "c": 9.756, "beta": 117.61}, "sites": [["Co", "2a", 0, 0, 0], ["V", "4e", 0.3319, 0.0746, 0.3307], ["O", "4e", 0.0093, 0.7135, 0.3172], ["O", "4e", 0.3203, 0.1959, 0.496], ["O", "4e", 0.3776, 0.7037, 0.6784]], "relaxed_in": "r²SCAN+U (U = 2.3 eV on Co and 1 eV on V)", "starting_structure": "a guess, made by putting other elements into another crystal's structure, and relaxing or resizing it with learned potentials"}, "values": {"is_altermagnet": false, "largest_spin_moment_within_a_sphere_μB": 2.56, "best_other_order_less_best_altermagnet_meV_per_magnetic_atom": -3.6}, "measured": ["Measured on CoV2O6 (C2/m): ordered moment 4.77 μB (for Co, 4 K, neutron powder diffraction).", "Measured on CoV2O6 (C2/m): ordered moment 4.77 μB (for Co, including a large orbital part, at 4 K, by neutron diffraction, on a powder)."], "ground_state": {"method": "r²SCAN+U", "program": "dft", "energy_above_hull_meV_per_atom": 32, "magnetic_order": "antiferromagnetic"}, "notes_on_the_results": {"notes": ["In the calculated order, spins are parallel out to 4.62 Å, and opposed in all of the Co–Co pairs at 4.64 Å and in all at 5.40 Å. The real crystal's pattern can be another.", "It isn't an altermagnet, since a translation takes one spin's atoms to the other's, which makes the two spins' bands the same at every k-point. Of the orders that were searched, the best altermagnet lies 3.6 meV per Co higher. That compares the best order of each sort on the structure and k-points of the search's rougher runs, and so leaves out what each gains by relaxing.", "The remaining notes are on the crystal's structure and ground state.", "The crystal lies 32 meV per atom above another structure of this formula, one from the Materials Project in space group C2/m.", "Another structure of this formula, a measured one (COD 2002873) in space group P-1, lies 29 meV per atom below the crystal."]}}